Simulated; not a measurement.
{"fragment": "SiHF", "formula": "SiHF", "face": "Ir(111)", "about": "Part of a network of reactions for the thermal atomic layer deposition of Ir on itself. The slab was cut from the crystal at rev-vdW-DF2's lattice (a = 3.859 Å), and is 11.1 Å thick, with its lowest 67% of atoms held. In rev-vdW-DF2's tests of this slab with Cl, CO and an adatom, a finer k-mesh than the energies' moved an energy of adsorption by up to 0.02 eV (1.0%), a wider cell (where the site was the same) by 0.05 eV (2.3%), and more held layers by 0.06 eV (2.9%), where the percentages are of those energies' mean size.", "method": "Plane-wave PAW DFT. rev-vdW-DF2 made the structures and vibrations, from starts that learned potentials proposed, and r²SCAN+rVV10, optB88-vdW and RPBE are single points on those structures. optB88-vdW is close kin to rev-vdW-DF2, so their agreement shows little, and RPBE has no dispersion, so it binds large fragments too weakly. A star marks what is adsorbed. Each fragment is alone in its cell on a clean face, where a film that grows is crowded and rough. Energies are electronic, with no zero-point energy unless they say so. The slab is Ir96, with its lowest 64 atoms held, in a cell of 1.03 nm² by 27.5 Å, with a dipole correction. Its k-mesh is 2×2 shifted for structures and 3×3 shifted for energies, which are extrapolated from a Gaussian smearing of 0.2 eV. Each energy had a search for lower electronic states. rev-vdW-DF2's also tested for a magnet, and the other methods have spin only where it found one. Free molecules and solids were relaxed in rev-vdW-DF2 too, in cells and meshes of their own, and each method has one cutoff for them and the slab. Atoms count as bonded within 1.22 times the sum of their covalent radii plus 0.1 Å, and hollows of different stacking aren't told apart. Wavenumbers are with the slab held still, so by the reduced mass the stretch of a bond to one of its atoms is too low, by up to about half where that atom is much the lighter.", "search": "The learned potential PET-MAD relaxed 40 starts, which were made by docking it at random sites. It then tried 16 changes to the lowest. Another learned potential relaxed 96 more starts. DFT relaxed 3 of the proposed structures.", "known_errors": ["Against 9 binding energies of H, O and small molecules on Ru, Rh and Ir, derived from measurements, the mean absolute error was 0.33 eV (29% of the mean size) in rev-vdW-DF2, 0.49 (43%) in r²SCAN+rVV10, 0.33 (29%) in optB88-vdW and 0.29 (25%) in RPBE. In rev-vdW-DF2, all of them were too strong. RPBE's error is mostly that of NH₃ and two alkanes, which it binds too weakly or not at all. In rev-vdW-DF2, 7 differences between them of over 0.2 eV (0.61 on average) were 25% off, and 100% had the right sign. So rev-vdW-DF2 missed our pass mark (0.2 eV and 25%, with differences under 50% off and 85% right in sign). Trends between faces are barely tested. No measured case had a halogen, a precursor or a large ligand, or was on Mo or a compound.", "A random 75 early fragments were searched again, about three times as hard and from another seed. In rev-vdW-DF2 that found a state over 0.1 eV lower (3% of a mean formation energy) in 6 of them, by at most 0.8 eV. The larger ones among them had had about 50 to 65 starts on PET-MAD, where later ones have 112."], "first_starts_that_became_something_else_on_PET-MAD": {"SiF* + H*": 27}, "formation_energy_eV": {"reaction": "HF(g) + SiH4(g) → SiHF* + 2 H2(g)", "rev-vdW-DF2": -2.96, "r²SCAN+rVV10": -3.24, "optB88-vdW": -2.94, "RPBE": -2.36, "range": "0.88 eV, 31% of their mean size (0.30 eV without RPBE)", "signs": "agree"}, "in_rev-vdW-DF2": {"bonded": "Si to 2 Ir", "bonds_to_the_slab_Å": {"Si2–Ir(s)": [2.36, 2.36]}, "own_bonds_Å": {"F1–Si2": 1.62, "Si2–H3": 1.5}, "bader_charge_e": 0.8, "bader_charges_e": {"F1": -0.86, "Si2": 2.27, "H3": -0.61}, "work_function_eV": {"clean": 5.75, "with_it": 5.83}, "d_band_centre_of_the_bonded_atoms_when_clean_eV": -2.13, "largest_move_of_a_slab_atom_Å": 0.1, "wavenumbers_cm-1": "55 105 174 225 349 514 796 812 2118", "poses_and_their_eV_above_it_on_the_structures_mesh": [["Si to 2 Ir", 0.0], ["Si to 2 Ir", 0.02]], "structure_Å": "F1 0.00 0.00 2.97; Si2 1.12 0.65 2.00; H3 2.11 1.21 2.97; Ir(s) 1.82 -0.56 0.10; Ir(s) 0.42 1.86 0.10"}, "run_times": ["a search for a fragment's poses with the learned potential PET-MAD (99 atoms): 197 s on 16 vCPUs (AMD EPYC).", "relaxations with a learned potential, and not DFT (99 atoms): 10 s on one shared H100.", "rev-vdW-DF2 relaxation of a slab, 4 runs (96 to 99 atoms): 58 to 167 s each on 16 vCPUs (AMD EPYC, Intel Xeon).", "rev-vdW-DF2 single point on a slab, with a search for lower electronic states, 3 runs (96 to 99 atoms): 30 to 1,927 s each on 16 vCPUs (AMD EPYC, Intel Xeon).", "r²SCAN+rVV10 single point on a slab, with a search for lower electronic states, 2 runs (96 to 99 atoms): 206 to 253 s each on 16 vCPUs (AMD EPYC).", "optB88-vdW single point on a slab, with a search for lower electronic states, 2 runs (96 to 99 atoms): 52 to 84 s each on 16 vCPUs (AMD EPYC).", "RPBE single point on a slab, with a search for lower electronic states, 2 runs (96 to 99 atoms): 39 to 57 s each on 16 vCPUs (AMD EPYC).", "rev-vdW-DF2 force constants of an adsorbate by finite differences in the DFT code (99 atoms): 627 s on 16 vCPUs (AMD EPYC)."]}